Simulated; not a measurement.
{"formula": "YZrRh", "space_group": "P-62m", "property": "relaxed structure and formation energy", "method": {"name": "r²SCAN", "program": "dft", "known_error": "On alloys and other crystals with few anions or none in our tests, it missed measured formation enthalpies by 0.05 eV per atom and volumes by 1.5% on average. Its competing phases and elements may have used any of our builds. Put on one zero, their energies agreed within 0.13 meV per atom in nine of ten, but about one magnetic run in fifty ended in another state."}, "notes": ["A learned potential took the relaxation's first steps, and DFT finished it. No distortion of lower symmetry was looked for, except any that an order of spins or orbitals brings, so the crystal may be unstable against one.", "The hull is built from a list of measured and predicted phases of these elements, in the same method. Most of those were relaxed by a learned potential and then loosely by DFT, which in a few left the potential's cell as it was.", "In our tests the cohesive energies of 22 transition metals missed by 0.4 eV per atom on average, and a compound carries its elements' errors in proportion.", "The states at the Fermi level are averaged over about 0.1 eV.", "A label such as Rh1 counts that element's sites, in the structure's order.", "The formation energy is relative to hcp Y (ferromagnetic in r²SCAN, unlike the real metal; the moments lower that metal by about 40 meV per Y atom), ω-Zr (lower in r²SCAN than its usual form) and fcc Rh."], "values": {"formation_energy_eV_per_atom": -0.606, "energy_above_hull_meV_per_atom": 59, "cohesive_energy_eV_per_atom": 5.69, "band_gap_eV": 0.0, "states_at_fermi_level_per_eV_per_atom": 1.02, "unenhanced_sommerfeld_coefficient_mJ_per_K2_per_mol_of_atoms": 2.4, "density_g_per_cm3": 7.04, "volume_Å3_per_atom": 22.25, "magnetic_order": "none", "dimensions_of_bonding": 3, "is_polar": false, "nearest_neighbours_Å": {"Zr–Rh": 2.62, "Y–Rh": 2.88}, "neighbours": {"Y": "5 Rh (1 at 2.88 and 4 at 3.17 Å), 6 Zr (2 at 3.30 and 4 at 3.46 Å) and 4 Y at 3.65 Å", "Zr": "4 Rh (2 at 2.62 and 2 at 2.99 Å, the nearest two 100° apart), 2 Zr at 3.14 Å and 6 Y (2 at 3.30 and 4 at 3.46 Å) [distorted cuboctahedron]", "Rh1": "3 Y at 2.88 Å and 6 Zr at 2.99 Å", "Rh2": "3 Zr at 2.62 Å and 6 Y at 3.17 Å"}, "lowest_mixture_of_other_formulas": [{"formula": "Y5Rh3", "space_group": "P4/ncc", "share_of_atoms": 0.533, "formation_energy_eV_per_atom": -0.737, "structure_is_by_analogy": true}, {"formula": "Zr7Rh3", "space_group": "P6_3mc", "share_of_atoms": 0.444, "formation_energy_eV_per_atom": -0.532, "structure_is_from": "Alexandria"}, {"formula": "Zr", "share_of_atoms": 0.022}], "energy_above_that_mixture_meV_per_atom": 23}, "structure": {"cell": {"a": 6.979, "c": 4.747}, "sites": [["Y", "3f", 0.4121, 0, 0], ["Zr", "3g", 0.7406, 0, 0.5], ["Rh", "1a", 0, 0, 0], ["Rh", "2d", "1/3", "2/3", 0.5]], "relaxed_in": "r²SCAN", "before_relaxation": {"source": "a calculated one from the Alexandria database", "space_group": "P-62m", "cell": {"a": 7.03, "c": 4.719}, "sites": [["Y", "3f", 0.4127, 0, 0], ["Zr", "3g", 0.7431, 0, 0.5], ["Rh", "1a", 0, 0, 0], ["Rh", "2d", "1/3", "2/3", 0.5]]}}, "notes_on_the_results": {"notes": ["The crystal lies 59 meV per atom above another structure of this formula, one built by analogy with a form of YRhGe, in space group Pnma. That structure has a formation energy of −0.665 eV per atom and 22.4 Å³ per atom, and is listed with 12 atoms in its primitive cell. On its own mesh of k-points, that structure's gap is zero in r²SCAN.", "No lower state came from starting with parallel or opposed spins."]}, "run_times": {"relaxation_and_ground_state": ["The learned potential PET-MAD, first guess at the structure, which DFT may not use (9 atoms): 12 s on 4 vCPUs (AMD EPYC).", "r²SCAN single point, 16 runs: from 9 s (9 atoms, 200 k-points, light settings) to 53 s (9 atoms, 200 k-points, spin-polarised, light settings) on 4 vCPUs, summing to 5.9 min.", "r²SCAN single point, 4 runs (spin-polarised, light settings): from 16 s (9 atoms, 200 k-points) to 47 s (18 atoms, 144 k-points) on 16 vCPUs (AMD EPYC), summing to 2.2 min.", "r²SCAN relaxation (9 atoms, 216 k-points, 5 steps): 34 s on 4 vCPUs (Intel Xeon).", "r²SCAN relaxation (9 atoms, 539 k-points, 4 steps): 8 s on 16 vCPUs (AMD EPYC).", "r²SCAN single point with band energies (9 atoms, 324 k-points, bands at 120 k-points): 11 s on 16 vCPUs (AMD EPYC).", "Together these used 67 vCPU-minutes."]}}